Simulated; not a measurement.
{"formula": "CoF3", "space_group": "C2/c", "property": "surface energy and band edges", "of": {"face": "(1 1 -1)", "termination": "half a plane of F, with 2 F at 1.35 Å and 2 Co at 1.77 Å beneath it as cut"}, "method": {"name": "r²SCAN+U (U = 2.3 eV on Co) on a slab", "program": "dft"}, "notes": ["Those differ slightly, which adds to the error of any difference between the runs, and can by itself fail a check.", "The cut leaves half of one plane on each side, and a face that ends in a whole plane can have very different values.", "The cut breaks 7.6 Co–F (1.96 Å) bonds per nm², for the two new faces together.", "In the slab, the orbitals that have a U started from the crystal's own filling. The free atoms were slightly shaken. The outer ions' other fillings weren't searched, and one may lie lower.", "The slab is bare and stoichiometric. A learned potential (PET-OMat) chose its cut and starting positions, from which r²SCAN+U relaxed it.", "The remaining notes are on the crystal's structure and ground state.", "In our tests on five chlorides and bromides, the gap in r²SCAN with a U was up to 1.5 eV too narrow. We have tested no fluoride, whose gap may be several eV too narrow.", "r²SCAN+U can choose the wrong magnetic order, or give one to a crystal that really has none.", "With a U, an order of the d orbitals can distort a crystal far more than it really does."], "caution": "Some of these results are doubtful; see the notes after them.", "values": {"surface_energy_J_per_m2": null, "ionisation_energy_eV": null, "electron_affinity_eV": null}, "structure": {"cell": {"a": 8.54, "b": 5.04, "c": 5.253, "beta": 121.89}, "sites": [["Co", "4c", 0.25, 0.25, 0], ["F", "4e", 0, 0.6311, 0.25], ["F", "8f", 0.1917, 0.0623, 0.243]], "relaxed_in": "r²SCAN+U (U = 2.3 eV on Co)", "starting_structure": "a measured one from the Crystallography Open Database", "slab": {"atoms": 24, "thickness_A": 10.9, "surface_cell": {"a": 4.96, "b": 5.34, "gamma": 89.9}}}, "ground_state": {"method": "r²SCAN+U", "program": "dft", "energy_above_hull_meV_per_atom": 0, "magnetic_order": "antiferromagnetic"}, "notes_on_the_results": {"notes": ["The slab, or the cell that it's set against, may not have kept the crystal's state of spins and orbitals. So its figures are unreliable, and none is given as a value.", "The remaining notes are on the crystal's structure and ground state.", "The crystal's relaxation began in space group R-3c with 8 atoms in the primitive cell, and didn't keep that symmetry."], "on_the_method": {"known_error": "None applies, since it gives no value."}}, "run_times": {"this_property": ["The learned potential PET-OMat, first guess at the structure, which DFT may not use (8 atoms): 11 s on 4 vCPUs (AMD EPYC).", "The learned potential PET-OMat, screening and relaxations of candidate slabs, 3 runs (at most 96 atoms): from 70 s (1 face) to 6.0 min (13 faces) on 16 vCPUs (Intel Xeon), summing to 8.8 min.", "r²SCAN+U relaxation in a fixed cell, 7 runs (spin-polarised): from 14 s (8 atoms, 120 k-points, 6 steps) to 7.3 min (40 atoms, 9 k-points, cell with vacuum, 14 steps) on 16 vCPUs (AMD EPYC), summing to 18 min.", "r²SCAN+U single point, 2 runs (8 atoms, spin-polarised): 12 s (120 k-points) and 14 s (140 k-points) on 4 vCPUs (AMD EPYC).", "r²SCAN+U single point, 7 runs (spin-polarised): from 12 s (16 atoms, 72 k-points) to 1.8 min (64 atoms, 12 k-points, cell with vacuum) on 16 vCPUs (AMD EPYC), summing to 5.5 min.", "r²SCAN+U single point with band energies (64 atoms, 12 k-points, bands at 29 k-points, spin-polarised, cell with vacuum): 3.4 min on 16 vCPUs (AMD EPYC).", "r²SCAN+U single point with band energies (8 atoms, 80 k-points, bands at 1 k-point, spin-polarised): 15 s on 4 vCPUs (AMD EPYC).", "HSE06 single point with band energies (8 atoms, 80 k-points, bands at 6 k-points, spin-polarised): 34 s on 16 vCPUs (AMD EPYC).", "HSE06 single point, with its SCF unconverged (40 atoms, 6 k-points, spin-polarised, cell with vacuum): 4.9 min on 16 vCPUs (AMD EPYC).", "HSE06 single point (40 atoms, 6 k-points, spin-polarised, cell with vacuum): 44 min on 16 vCPUs (AMD EPYC).", "r²SCAN+U relaxation in a fixed cell, with its SCF unconverged (24 atoms, 12 k-points, spin-polarised, cell with vacuum): 3.3 min on 16 vCPUs (AMD EPYC).", "r²SCAN+U relaxation in a fixed cell (24 atoms, 12 k-points, spin-polarised, cell with vacuum, 11 steps): 27 min on 16 vCPUs (AMD EPYC).", "Together these used 31 vCPU-hours.", "These runs were for 4 cuts of its faces together."]}}